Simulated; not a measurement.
{"reaction": "Ge(SiMe3)4 → Ge(SiMe3)3 + SiMe3", "what": "Loss of SiMe3 from tetrakis(trimethylsilyl)germane as a radical, in the gas", "ligands": {"SiMe3": "trimethylsilyl"}, "about": "Each species is calculated as one uncharged molecule in vacuum, in its lowest form found, whatever its form in a real solid, liquid or vapour. Molecules are chosen to fill series, and some have never been made.", "series": ["Loss of SiMe3 from M(SiMe3)4 as a radical, in the gas", "Loss of X from GeX4 as a radical, in the gas", "Loss of SiMe3 from Ge(SiMe3)Z3 as a radical, in the gas"], "method": {"program": "The DFT code, in Gaussian basis sets, with all electrons and scalar relativity (X2C).", "structures": "Shapes, conformers and spins were searched with the learned potential OrbMol-v2. The lowest few of each spin were then relaxed in PBE0-D3(BJ), which also gave the harmonic vibrations. That used x2c-TZVPPall on C and H, and the energies' basis on other atoms.", "energies": "Single points on those structures, each with a search for lower electronic states, in x2c-TZVPPall (quadruple zeta from K on) with added diffuse functions, and with no counterpoise correction. Open shells are unrestricted, and so is a singlet where that lowers it. Each species has the spin that is lowest in ωB97M-V, which is the main method. ωB97M(2) is a double hybrid.", "thermal_terms": "An ideal gas at 1 bar, of rigid rotors with PBE0-D3(BJ)'s unscaled harmonic vibrations. The entropy of modes under about 100 cm⁻¹ is damped by Grimme's formula. Only one conformer counts, so entropies and free energies of floppy molecules are rough. All the methods share these terms, and the spin–orbit shift.", "charges_and_bond_orders": "Intrinsic charges and spin populations come from the DFT code's own form of intrinsic atomic orbitals, and bond orders are Wiberg–Mayer indices in similar orbitals.", "spin_orbit_coupling": "Only degenerate radicals' first-order lowering is counted, from their PBE0 orbitals, or for a free atom from the DFT code's built-in PBE atom."}, "check_against_measurements": "On 36 measured main-group bond enthalpies (nearly all to H, halogens or alkyls, and none of them to Ga or In), ωB97M-V is off by a mean of 10 kJ/mol (3.1%), and passes the marks that were set beforehand. Its changes between like molecules are 18% off, and 40 of the 40 clear ones have the right sign. The other methods' mean errors are PBE0-D3(BJ) 4.7% on 39, r²SCAN-D4 5.4% on 39, ωB97M(2) 3.3%, CCSD(T) 3.3% on 38. Cases that the two ωB97M functionals were probably fitted to don't count for those.", "check_of_the_search": "Of 139 random reactions that were searched again, with 2.5 times the effort and other random starts, 0 of 263 species and 2 of 32 saddles came out over 4 kJ/mol lower. The largest fall in a barrier was 41 kJ/mol (13%). The reaction enthalpies moved by a mean of 0.1 kJ/mol (0.04%). That leaves out 1 whose repeat hadn't ended.", "products_less_reactants": {"enthalpy_at_298_K_kJ_per_mol": {"ωB97M-V": 316.4, "PBE0-D3(BJ)": 304.6, "r²SCAN-D4": 287.2, "ωB97M(2)": 317.8}, "agreement": "The 4 values agree on its sign. They span 31 kJ/mol, or 10% of ωB97M-V's.", "its_parts_kJ_per_mol": {"ωB97M-V electronic energy": 323.8, "spin–orbit shift": 0.0, "PBE0-D3(BJ) zero-point energy": -8.3, "heating to 298 K": 1.0}, "PBE0-D3(BJ)_entropy_at_298_K_J_per_mol_K": 227, "ωB97M-V_Gibbs_energy_at_1_bar_kJ_per_mol": {"298 K": 249, "500 K": 202, "700 K": 155}, "D3(BJ)_dispersion's_part_of_PBE0's_value_kJ_per_mol": 41.4}, "the_broken_bond_in_PBE0-D3(BJ)": {"ligand": "SiMe3", "distances_Å": {"Ge–Si": 2.376}, "bond_order": 0.92, "relaxed_force_constant_N_per_m": 153, "ligand's_intrinsic_charge_e": 0.09, "ligand's_Bader_charge_e": 0.19, "electronic_energy_to_part_the_unrelaxed_fragments_kJ_per_mol": 316, "their_relaxation_afterwards_kJ_per_mol": {"the rest": -4, "the ligand": -1}}, "ceilings_on_the_rate": {"method": "A rough ceiling, as no path was searched: the equilibrium constant, times the rate at which the two products would rejoin if every collision of hard spheres 5 Å across did so, and at most kT/h. A barrier to rejoining, a change of spin or the need to line up makes the real rate lower, perhaps by powers of ten. It's the forward rate alone, in the high-pressure limit, so a small molecule at a reactor's pressure can be far slower, and a surface far faster. The rates aren't checked against measurements, and an error of 10 kJ/mol changes one 8-fold at 300 °C. The methods share their entropies, whose error can be tenfold too, and isn't in the spread.", "200 °C": {"log10_of_the_rate_per_s": {"ωB97M-V": -13.3, "PBE0-D3(BJ)": -11.9, "r²SCAN-D4": -10.0, "ωB97M(2)": -13.4}, "spread_across_methods_in_powers_of_ten": 3.4, "in_ωB97M-V": {"set_by": "the products' parting", "ΔH_kJ_per_mol": 314, "log10_of_the_prefactor_of_exp(−ΔH/RT)_per_s": 21.4}}, "300 °C": {"log10_of_the_rate_per_s": {"ωB97M-V": -7.2, "PBE0-D3(BJ)": -6.1, "r²SCAN-D4": -4.5, "ωB97M(2)": -7.3}, "spread_across_methods_in_powers_of_ten": 2.8, "in_ωB97M-V": {"set_by": "the products' parting", "ΔH_kJ_per_mol": 313, "log10_of_the_prefactor_of_exp(−ΔH/RT)_per_s": 21.3}}, "400 °C": {"log10_of_the_rate_per_s": {"ωB97M-V": -2.9, "PBE0-D3(BJ)": -2.0, "r²SCAN-D4": -0.6, "ωB97M(2)": -3.0}, "spread_across_methods_in_powers_of_ten": 2.4, "in_ωB97M-V": {"set_by": "the products' parting", "ΔH_kJ_per_mol": 311, "log10_of_the_prefactor_of_exp(−ΔH/RT)_per_s": 21.2}}}, "species": [{"species": "Ge(SiMe3)4", "name": "tetrakis(trimethylsilyl)germane", "formula": "C12H36GeSi4", "spin": "singlet", "starts_relaxed": {"by the learned potential": 32, "by DFT, until clearly higher": 1}, "in_PBE0-D3(BJ)": {"bonds_to_the_centre": [{"ligand": "SiMe3", "count": 4, "distances_Å": {"Ge–Si": 2.376}, "bond_order": 0.92, "relaxed_force_constant_N_per_m": 153, "ligand's_intrinsic_charge_e": 0.09}], "angles_degrees": {"Si–Ge–Si": [109]}, "centre's_charge_e": {"intrinsic": -0.36, "Bader": -0.77}, "dipole_moment_D": 0.0, "highest_filled_level_eV": -6.6, "orbital_gap_eV": 6.25, "zero_point_energy_kJ_per_mol": 1174.5, "entropy_at_298_K_J_per_mol_K": 816, "strongest_harmonic_infrared_bands_[cm⁻¹,km/mol]": [[846, 457], [859, 759], [1275, 148], [3040, 140], [3121, 172]], "atoms_Å": "Ge 0.000 0.000 0.000; C 1.519 1.443 -2.807; Si 1.486 -0.173 -1.846; C 0.930 -1.551 -2.999; C 3.226 -0.554 -1.243; H 1.812 2.278 -2.167; H 0.538 1.673 -3.227; H 2.232 1.384 -3.634; H -0.089 -1.383 -3.353; H 0.954 -2.520 -2.496; H 1.586 -1.610 -3.871; H 3.908 -0.676 -2.090; H 3.613 0.252 -0.617; H 3.249 -1.474 -0.656; C 2.307 0.222 2.626; Si 1.027 1.267 1.727; C 1.880 2.778 1.003; C -0.266 1.839 2.968; H 2.813 0.812 3.395; H 1.843 -0.637 3.114; H 3.065 -0.154 1.936; H 2.320 3.389 1.797; H 1.176 3.402 0.448; H 2.681 2.490 0.320; H -0.806 0.992 3.395; H 0.205 2.388 3.788; H -0.997 2.500 2.499; C -1.747 -3.018 -0.332; Si -0.515 -2.174 0.810; C 1.046 -3.219 0.895; C -1.262 -2.064 2.532; H -1.363 -3.080 -1.352; H -2.693 -2.474 -0.363; H -1.956 -4.035 0.013; H 1.482 -3.359 -0.097; H 1.802 -2.751 1.529; H 0.825 -4.208 1.306; H -2.159 -1.441 2.534; H -0.555 -1.633 3.243; H -1.539 -3.057 2.895; C -3.363 0.795 0.572; Si -2.000 1.080 -0.692; C -2.563 0.398 -2.352; C -1.712 2.930 -0.865; H -4.275 1.324 0.280; H -3.067 1.154 1.560; H -3.604 -0.266 0.660; H -2.717 -0.681 -2.304; H -1.824 0.596 -3.131; H -3.505 0.861 -2.658; H -1.441 3.379 0.093; H -0.908 3.141 -1.572; H -2.618 3.428 -1.223"}}, {"species": "Ge(SiMe3)3", "name": "tris(trimethylsilyl)germanium", "formula": "C9H27GeSi3", "spin": "doublet", "⟨S²⟩_in_ωB97M-V": 0.753, "starts_relaxed": {"by the learned potential": 32, "by DFT, until clearly higher": 2}, "in_PBE0-D3(BJ)": {"bonds_to_the_centre": [{"ligand": "SiMe3", "count": 3, "distances_Å": {"Ge–Si": 2.371}, "bond_order": 0.94, "relaxed_force_constant_N_per_m": 151, "ligand's_intrinsic_charge_e": 0.1}], "angles_degrees": {"Si–Ge–Si": [116]}, "centre's_charge_e": {"intrinsic": -0.29, "Bader": -0.82}, "centre's_intrinsic_spin_population": 0.93, "dipole_moment_D": 0.4, "highest_filled_level_eV": -5.09, "orbital_gap_eV": 2.87, "zero_point_energy_kJ_per_mol": 878.8, "entropy_at_298_K_J_per_mol_K": 706, "strongest_harmonic_infrared_bands_[cm⁻¹,km/mol]": [[845, 468], [859, 516], [1265, 164], [3039, 102], [3121, 115]], "atoms_Å": "Ge 0.000 0.000 0.000; C -3.075 -1.637 0.189; Si -1.290 -1.965 -0.310; C -1.241 -2.474 -2.117; C -0.606 -3.355 0.751; H -3.511 -0.837 -0.413; H -3.683 -2.537 0.052; H -3.142 -1.342 1.238; H -0.217 -2.662 -2.446; H -1.819 -3.389 -2.273; H -1.663 -1.698 -2.758; H -1.202 -4.264 0.625; H -0.620 -3.085 1.809; H 0.426 -3.585 0.478; C 0.947 3.078 -1.330; Si 0.070 1.496 -1.838; C -1.681 1.913 -2.386; C 0.986 0.704 -3.273; H 1.964 2.873 -0.991; H 0.416 3.580 -0.519; H 1.004 3.771 -2.174; H -2.222 1.015 -2.693; H -2.245 2.383 -1.578; H -1.663 2.603 -3.235; H 0.498 -0.220 -3.589; H 2.014 0.462 -2.996; H 1.015 1.382 -4.131; C -0.379 -0.340 3.446; Si -0.137 0.995 2.147; C 1.437 1.950 2.516; C -1.598 2.180 2.206; H -1.307 -0.891 3.278; H 0.445 -1.056 3.432; H -0.427 0.101 4.445; H 1.603 2.734 1.775; H 1.378 2.421 3.501; H 2.307 1.290 2.506; H -1.675 2.646 3.193; H -1.490 2.976 1.465; H -2.536 1.659 2.002"}}, {"species": "SiMe3", "name": "trimethylsilyl radical", "formula": "C3H9Si", "smiles": "C[Si](C)C", "spin": "doublet", "⟨S²⟩_in_ωB97M-V": 0.751}], "run_times": ["search over shapes, conformers and spins, with the learned potential OrbMol-v2, 3 runs (13 to 53 atoms): 19 to 655 s each on 4 vCPUs (AMD EPYC).", "PBE0-D3(BJ) relaxations and vibrations, in the DFT code (53 atoms): 718 s on 32 vCPUs (AMD EPYC).", "single points in four functionals, with PBE0's charges and bond orders, in the DFT code (53 atoms): 247 s on 32 vCPUs (AMD EPYC).", "PBE0-D3(BJ) relaxations and vibrations, in the DFT code (40 atoms): 849 s on 16 vCPUs (AMD EPYC).", "single points in four functionals, with PBE0's charges and bond orders, in the DFT code (40 atoms): 331 s on 16 vCPUs (AMD EPYC).", "PBE0-D3(BJ) relaxations and vibrations, in the DFT code (13 atoms): 36 s on 4 vCPUs (AMD EPYC).", "single points in four functionals, with PBE0's charges and bond orders, in the DFT code (13 atoms): 38 s on 4 vCPUs (AMD EPYC).", "PBE0-D3(BJ) single points of the two unrelaxed fragments, in the DFT code (40 atoms): 23 s on 16 vCPUs (AMD EPYC)."]}